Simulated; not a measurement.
{"formula": "FeAt2", "space_group": "Ibam", "property": "electric field gradients and quadrupole couplings", "method": {"name": "r²SCAN+rVV10", "program": "dft", "known_error": "In our tests on 74 crystals, none a known magnet or with a U, 83 quadrupole couplings lay typically 10% from the measured ones, but small ones can be far off, and in four salts with nearly degenerate d orbitals Fe's Mössbauer splittings were mostly 1.6 to 3 times too large."}, "notes": ["The gradients are for atoms at rest. Vzz is the tensor's principal value of largest size.", "Spin–orbit coupling is left out, which can move the gradients at and beside At. In our tests it moved some heavy elements' by next to nothing, and Bi's in Bi₂Se₃ by over half.", "We haven't compared a gradient at At with measurement, so the known error doesn't cover it.", "The gradients are those of the magnetic state, whose order, uneven filling of the orbitals or slight distortion can give a site a gradient or an asymmetry that the structure's symmetry forbids. Where it makes a site's atoms differ, the largest is given.", "The remaining notes are on the crystal's structure and ground state.", "Nearly all the compounds of At from which the hull is built are copies of like elements' compounds, so a missing competing phase is likelier than usual.", "Spin–orbit coupling, left out unless a result names it, is strong in At. In our r²SCAN tests it raised four astatides' formation energies by 0.2 eV per At atom, lowered KAtF₄'s by as much, and narrowed the astatides' gaps by up to 0.9 eV.", "Without a U, the gap in r²SCAN+rVV10 of a compound with moments on an open d shell can be several times too narrow.", "r²SCAN+rVV10 can choose the wrong magnetic order, or give one to a crystal that really has none."], "caution": "Some of these results are doubtful; see the notes after them.", "structure": {"cell": {"a": 6.31, "b": 12.537, "c": 5.779}, "sites": [["Fe", "4a", 0, 0, 0.25], ["At", "8j", 0.256, 0.1288, 0]], "relaxed_in": "r²SCAN+rVV10", "starting_structure": "a guess, made by putting other elements into another crystal's structure, with its cell estimated from like compounds, by learned potentials and a fit to DFT's volumes"}, "values": {"sites": {"Fe": {"Vzz_1e21_V_per_m2": -4.04, "asymmetry": 0.02}, "At": {"Vzz_1e21_V_per_m2": -57.0, "asymmetry": 0.88, "Vzz_axis": "at 90° to its shortest bond (to Fe)"}}}, "ground_state": {"method": "r²SCAN+rVV10", "program": "dft", "energy_above_hull_meV_per_atom": 0, "magnetic_order": "antiferromagnetic"}, "notes_on_the_results": {"notes": ["By Löwdin's projections, At's p orbital along the axis of Vzz holds 1.90 electrons, and the two across it 1.72 each on average. These counts move charge from anions to cations, so they compare only between sites with like neighbours, and to about 0.03 electron. In our tests an imbalance of under 0.2 electron followed the gradient poorly.", "Where the asymmetry is near 1, Vzz's sign and axis say little.", "The remaining notes are on the crystal's structure and ground state.", "The crystal's relaxation moved far from the starting structure.", "The ground state's band edges weren't searched for again with spin–orbit coupling, so its gap with that may be too wide."]}, "run_times": {"this_property": ["r²SCAN+rVV10 single point with electric field gradients (12 atoms, 120 k-points, spin-polarised): 65 s on 16 vCPUs (Intel Xeon).", "r²SCAN+rVV10 single point (12 atoms, 120 k-points, spin-polarised): 59 s on 16 vCPUs (Intel Xeon).", "Together these used 33 vCPU-minutes."]}}